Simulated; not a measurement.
{"formula": "La4IrSe2S", "space_group": "P2/m", "property": "surface energy and work function", "of": {"face": "(1 0 0)", "terminations": ["La, with La at 0.20 Å and IrSe at 1.79 Å beneath it as cut", "SeS, with La at 1.71 Å beneath it as cut"]}, "method": {"name": "r²SCAN+rVV10 on a slab", "program": "dft", "known_error": "In our r²SCAN tests, work functions were 0.2 eV too low on average and up to 0.7 (37 faces of 16 crystals), and five elements' mean surface energies within 21% of measurement; compounds' are untested."}, "notes": ["The surface stress is rough: in our test on one face of a metal, it went from 0.8 to 1.9 N/m with the mesh and the thickness.", "The cut breaks 9.5 La–S (2.95 to 3.05 Å) and 9.5 La–Se (3.09 to 3.16 Å) bonds per nm², for the two new faces together.", "The slab's two sides differ, so its energy and stress are their means, and any pair of numbers is in the order of the terminations.", "The slab is bare and stoichiometric. A learned potential (PET-OMat) chose its cut and starting positions, from which r²SCAN+rVV10 relaxed it, with its middle held. A reconstruction may have been missed, and no other thickness was tried.", "The values leave out spin–orbit coupling."], "values": {"mean_surface_energy_J_per_m2": 1.36, "work_function_eV": [3.02, 5.71], "mean_tensile_surface_stress_averaged_over_directions_N_per_m": -0.4, "outer_atoms_move_out_from_slab_middle_A": [{"La": -0.2}, {"S": -0.22, "Se": -0.17}]}, "structure": {"cell": {"a": 7.447, "b": 4.172, "c": 7.538, "beta": 110.12}, "sites": [["La", "2m", 0.2558, 0, 0.7592], ["La", "2n", 0.2266, 0.5, 0.2216], ["Ir", "1a", 0, 0, 0], ["Se", "1f", 0, 0.5, 0.5], ["Se", "1g", 0.5, 0, 0.5], ["S", "1e", 0.5, 0.5, 0]], "relaxed_in": "r²SCAN+rVV10", "starting_structure": "a calculated one from the Alexandria database", "slab": {"atoms": 16, "thickness_A": 14.0, "surface_cell": {"a": 4.17, "b": 7.54, "gamma": 90.0}}}, "ground_state": {"method": "r²SCAN+rVV10", "program": "dft", "energy_above_hull_meV_per_atom": 16, "magnetic_order": "none"}, "notes_on_the_results": {"notes": ["Another cut of this face gives 1.16 J/m²."]}, "run_times": {"this_property": ["The learned potential PET-OMat, first guess at the structure, which DFT may not use (8 atoms): 9 s on 4 vCPUs (AMD EPYC).", "The learned potential PET-OMat, screening and relaxations of candidate slabs, 4 runs (at most 112 atoms): from 22 s (1 face) to 1.8 min (14 faces) on 16 vCPUs, summing to 3.2 min.", "r²SCAN+rVV10 relaxation in a fixed cell, 6 runs (cell with vacuum): from 92 s (16 atoms, 45 k-points, 6 steps) to 3.1 min (32 atoms, 25 k-points, 6 steps) on 16 vCPUs (Intel Xeon), summing to 14 min.", "r²SCAN+rVV10 single point, 11 runs: from 24 s (8 atoms, 1,040 k-points) to 1.9 min (16 atoms, 560 k-points) on 16 vCPUs, summing to 12 min.", "Together these used 7.6 vCPU-hours.", "These runs were for 6 cuts of its faces together."]}}